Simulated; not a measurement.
{"formula": "Ba2BiInSe5", "space_group": "Cmc2_1", "property": "point defect", "of": {"defect": "N on Se's site", "site": ["Se", "4a", 0, 0.045, 0.6322]}, "method": {"name": "r²SCAN+rVV10 supercell at one k-point, searched from several starting structures in PBEsol, corrected for its size, and set against HSE06's band edges", "program": "VASP 6.6.1, with our DFT code for the band edges and the permittivity, and pydefect 0.10.1 for the correction", "known_error": "Twenty-four acceptors' levels were 0.26 eV from measured ones on average, and mostly too deep, and localised holes were up to 0.8 eV too deep; formation energies were 0.5 eV off for Schottky and Frenkel pairs, nearly all in halides, and a like calculation of neutral oxygen vacancies was 0.8 eV off."}, "notes": ["Charges from +1 to −1 were calculated, in a supercell of 54 atoms whose images lie 11.5 Å apart. There, at one mean-value k-point, away from Γ, VASP relaxed twelve defect structures with PBEsol, and then, with r²SCAN+rVV10, the best at each charge that the defect held. A relaxation stops, often at its first step in the second functional, once it is predicted to gain under 4 meV more in the first or 8 meV in the second, and that gain is counted. One that runs out of steps may have up to 50 meV left. The size correction (after Kumagai and Oba) uses a static permittivity of 16 to 37 by axis. Of three sites it is on the one that is lowest at a charge of −1, by 0.43 and 0.64 eV in PBEsol. Its other charges were started only there, and on another site its levels may differ. Of the five sites that Se has, only three were calculated.", "N₂ is taken as no richer than at 1000 K and 1 bar, and all else is at 0 K.", "Only the nearest neighbours are listed, so longer bonds may be left out."], "caution": "Some of these results are doubtful; see the notes after them.", "structure": {"cell": {"a": 4.325, "b": 19.093, "c": 13.23}, "sites": [["Ba", "4a", 0, 0.1134, 0], ["Ba", "4a", 0, 0.129, 0.3735], ["Bi", "4a", 0, 0.2163, 0.6632], ["In", "4a", 0, 0.442, 0.2438], ["Se", "4a", 0, 0.045, 0.6322], ["Se", "4a", 0, 0.2847, 0.0177], ["Se", "4a", 0, 0.3125, 0.32], ["Se", "4a", 0, 0.3585, 0.6843], ["Se", "4a", 0, 0.4957, 0.914]], "relaxed_in": "r²SCAN+rVV10", "starting_structure": "a measured one from the Crystallography Open Database"}, "values": {"host_band_gap_eV": 1.78, "stable_charges": [0, -1], "further_charges_may_be_stable": true, "transition_levels": [{"charges": "0/-1", "above_valence_band_eV": 0.32, "below_conduction_band_eV": 1.46, "kind": "hole localised at the defect"}], "formation_energy_with_fermi_level_at_valence_band_top_eV": {"0": 3.83, "-1": 4.15}, "formation_energy_with_fermi_level_in_mid_gap_eV": 3.26, "growth_for_these_energies": {"favours_the_defect": "most", "chemical_potentials_from_elements_at_0_K_eV": {"N": -1.03, "Se": -0.97}, "in_equilibrium_with": ["elemental Bi", "N₂ gas at 1000 K and 1 bar", "solid BaSe from the Materials Project", "solid Ba₂In₂Se₅ from the Materials Project"]}, "unpaired_electrons": {"0": 1, "-1": 0}, "capture_of_a_carrier": {"charge_before": 0, "captures": "electron", "zero_phonon_line_eV": 1.46, "relaxation_energy_eV": 0.4, "mean_phonon_energy_meV": 19, "huang_rhys_factor": 20.5, "classical_barrier_to_nonradiative_capture_eV": 0.71, "emission_peak_if_radiative_eV": 1.06, "emission_width_at_300_K_eV": 0.35}}, "ground_state": {"method": "r²SCAN+rVV10", "program": "our DFT code", "energy_above_hull_meV_per_atom": 0, "magnetic_order": "none"}, "notes_on_the_results": {"notes": ["Aligned by the mean electrostatic potential, HSE06's valence-band top lies 0.20 eV below r²SCAN+rVV10's, and its conduction-band bottom 0.17 eV above r²SCAN+rVV10's, whose gap is 1.40 eV with the supercell's settings. These values leave out spin–orbit coupling, which narrows the ground state's gap by 0.10 eV. Unless it is said below, a deep level stays put while those edges move, so its depth changes by that edge's shift.", "At the level (0/−1) the hole is localised on a single N (one with 1 Bi and 2 In neighbours). Its energy is taken from the orbital that it empties, in the distorted cell with that orbital filled, since r²SCAN would spread it out, and moves with the valence-band top from r²SCAN to HSE06. It isn't known whether the defect can turn positive, since no starting structure put a second hole into the first one's distortion.", "At a charge of −1, it has 2 In at 2.14 Å and 1 Bi at 2.26 Å, where Se had 2 In at 2.63 Å, 1 Bi at 3.30 Å and 1 Ba at 3.49 Å (of which 1 Ba is now 4.45 Å away), and lies 0.9 Å off the site. At a charge of 0 the defect has the localised hole. 57% of its orbital is on one N, with 13% in all on two Se nearby. The N's 2 bonds to In, of 2.14 Å, lengthen by 0.03 Å, and its bond to Bi, of 2.26 Å, lengthens by 0.07 Å. The N moves 0.22 Å relative to those neighbours.", "At a charge of 0 the defect can capture an electron from the conduction-band bottom, which frees 1.46 eV. The atoms then move, by 3.7 amu^½ Å in mass-weighted distance, and give 0.40 eV to phonons, so the emission peaks at 1.06 eV. Of that relaxation, 0.14 eV is the correction for the cell's size, mostly for the ions' polarisation beyond it. The motion and its forces are only those within the cell. By the forces that set off that motion, the phonons' mean energy is 19 meV, and so the Huang–Rhys factor is 21. That makes the band 0.21 eV wide at half its height in the cold, and 0.35 eV at 300 K. The two states' parabolas cross 0.71 eV up, which is the classical barrier to capture without light. Any error in HSE06's gap passes into these energies. Stiff modes rule the phonons' mean energy, so the Huang–Rhys factor is a lower bound. In our tests in GaN, this method's emission peaks were 0.15 to 0.9 eV too low.", "These further numbers aren't settled. A state at a charge of +1 isn't counted, since this method can't put a further, loosely held hole on the same footing as the trapped first one. If it is counted, then by r²SCAN+rVV10's own states, at +1, 0 and −1, without the trapped one, (+1/−1) lies 0.17 eV above the valence-band top. A carrier in a wide orbital is counted from its band edge there, and moves with it from r²SCAN to HSE06. The energy of so spread a hole depends on the cell. At its one k-point, the perfect crystal's highest filled level lies 0.18 eV below the valence-band top.", "The remaining notes are on the crystal's structure and ground state.", "Spin–orbit coupling narrows the gap in r²SCAN+rVV10 little, if at all. In our tests on such compounds of Pb, Bi or Po, that gap was typically 20 to 30% narrower than HSE06's, which may itself be too wide."]}, "run_times": {"this_property": ["Our DFT code, r²SCAN single point, 2 runs (18 atoms): 53 s (20 k-points) and 2.5 min (80 k-points) on 4 vCPUs (Intel Xeon).", "Our DFT code, r²SCAN single point with band energies (18 atoms, 20 k-points, bands at 48 k-points): 37 s on 16 vCPUs (AMD EPYC).", "Our DFT code, r²SCAN single point with band energies, 3 runs (18 atoms): from 70 s (20 k-points, bands at 6 k-points) to 82 s (60 k-points, bands at 4 k-points) on 4 vCPUs (Intel Xeon), summing to 3.9 min.", "Our DFT code, HSE06 single point with band energies (18 atoms, 24 k-points, bands at 1 k-point): 3.5 min on 32 vCPUs (AMD EPYC).", "Our DFT code, r²SCAN DFPT Γ-point phonons, permittivity and Born charges with their ground state (18 atoms, 40 k-points, further k-points of its own for the field's response): 18 min on 4 vCPUs (Intel Xeon 6975P-C).", "pydefect, finite-size charge corrections, 14 runs: 2 to 4 s each on 4 vCPUs, summing to 42 s.", "Its runs, timed or not, include those on the perfect crystal, and any on an element, but not those behind its hull of competing phases."]}}